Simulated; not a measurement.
{"film": "amorphous In–Ga–Zn oxide (In:Ga:Zn = 3:1:1)", "atoms_in_a_cell": {"In": 42, "Ga": 14, "Zn": 14, "O": 98}, "method": "Plane-wave PAW calculations in our DFT code, on periodic amorphous cells of about 72 metal atoms, which a learned potential quenched and r²SCAN relaxed. The other methods are single points there, and the nuclei are at rest. DD-PBE0 has 1/ε∞ of exact exchange, and HISS is a double range-separated hybrid. DD-RSH-CAM has Thomas and Fermi's range here, counting the d shells, which isn't fitted to ε(q) as the published method's is. In the gaps that share is 0.26 and that range 1.28 Å⁻¹, while for ε∞ DD-PBE0's share is 1.11 over r²SCAN's ε∞ of the cell. The structures are from the one k-point (¼, ¼, ¼), and the levels and masses from a 2×2×2 mesh that includes Γ. Permittivities are by perturbation theory, with the field on a shifted 2×2×2 mesh. The middle of the smooth cutoff is at 540 eV, or 510 in the hybrids and 570 in TASK, and the ageing's trials were at 330.", "film's_making": "The film is modelled by 8 cubic, periodic and stoichiometric cells of 168 atoms, with no surface and no hydrogen of their own. A learned potential cooled each from a melt, at 10 K/ps from 1,900 to 700 K, at no pressure. r²SCAN relaxed the cells to zero pressure, though a cube keeps a shear stress of about 1 GPa, and aged them: it put a vacancy (neutral, and +2) or a proton at each O, or a hydride beside each metal atom, relaxed, undid that and relaxed again, and kept any form that was over 0.04 eV lower with no O–O or metal–metal bond. A wider search can still find lower ones. A sputtered or ALD film isn't made so, and its structure may differ.", "definitions": "The gap is from the highest filled level to the lowest empty one. The former is a localised tail state, so it isn't a Tauc gap. An edge's zero is the electrostatic potential within 0.5 Å of the O nuclei, less the free atom's, as a mean. It depends on the PAW datasets, so only changes between films in one method mean anything. Those aren't band offsets, since the zero moves with O's neighbours, as a core level does. The mass is the mean of three at the conduction band's minimum, with no carriers. The ions' part is harmonic and at fixed strain, and one soft mode can raise it greatly, so a film's is its cells' median. A metal atom is bonded to each O within 2.65 Å for In, 2.4 for Ga and 2.5 for Zn. The number of atoms that a state is spread over is the inverse of the sum of their shares' squares. Bragg strength is the mean of the three largest |⟨exp(ik·r)⟩|², and crystal-like atoms are counted by Steinhardt's q₆, each for the more ordered of the cations and the anions. A cell that passed 0.35 or 25% was dropped.", "known_errors": "In one cell of InGaZnO₄, Γ alone gave gaps within 0.05 eV (1.1%) of this mesh's in r²SCAN, TASK, HSE06, PBE0, DD-RSH-CAM and G₀W₀, and finer meshes raised r²SCAN's ε∞ by 0.4%. G₀W₀'s gap there, at Γ, was 21% wider from HSE06 than from r²SCAN. Before any ageing, eight cells of InGaZnO₄ that were three times as large had mean gaps at Γ 11 ± 4% narrower in r²SCAN and 7 ± 2% in HSE06 than eight of this size (with standard errors). So the gap isn't converged in size, probably since a larger cell holds a deeper tail state. In r²SCAN those cells were 1.3 ± 0.8% denser, and their mean bonds 0.1 to 0.2% longer. For ten cells drawn at random across the films, r²SCAN in VASP (at 600 eV, with its own PAW datasets) gave gaps at Γ 1.2 to 2.7% narrower than our DFT code's, and pressures of 0.8 to 1.1 GPa, which our DFT code's stiffnesses turn into 0.8 to 1.2% more volume. With harder datasets, at 750 eV and Γ alone, one of them had −0.6 GPa.", "lab_check": "Against measured films, r²SCAN's densities of InGaZnO₄, In₂O₃ and Ga₂O₃ were 2.3% off and the peaks of six bond lengths 0.9% (root mean squares), within our bars of 5 and 2%. Ten measured gaps, of eight compositions from In:Ga:Zn 1:0:1 to Ga₂O₃, were compared with the nearest of ours. On average HSE06's were 21% too narrow, which misses our bar of 15%, r²SCAN's 56%, TASK's 25% and those of G₀W₀ on r²SCAN 6%, while HISS's were 8% too wide, DD-PBE0's 9% and DD-RSH-CAM's 34%. A measured gap is an extrapolated onset, which leaves out the tail states that set these. HSE06's changes with composition were off by 18% of the measured changes (0.14 eV), within our bar of 50%. With no bar set, for InGaZnO₄ and Ga₂O₃ the root of DD-PBE0's ε∞ was 3 to 5% under the refractive index at 620 to 980 nm, and that ε∞ with the ions' part was 1 and 10% over the static permittivity. The masses and edges weren't checked.", "network_in_r²SCAN": {"percent_of_atoms_by_their_number_of_bonds": {"In": {"4": 2, "5": 44, "6": 53, "7": 1}, "Ga": {"4": 62, "5": 36, "6": 3}, "Zn": {"3": 4, "4": 75, "5": 20, "6": 1}, "O": {"2": 0, "3": 41, "4": 58, "5": 1}}, "bonds'_quartiles_Å": {"In–O": [2.11, 2.161, 2.234], "Ga–O": [1.842, 1.875, 1.934], "Zn–O": [1.943, 1.991, 2.054]}, "percent_of_linked_polyhedra_that_share": {"a corner": 74, "an edge": 25, "a face": 1}, "radius_of_a_cell's_widest_void_to_the_nuclei_Å": 2.6, "Bragg_strength": 0.17, "percent_of_crystal-like_atoms": 3, "mean_Bader_charges_e": {"In": 1.94, "Ga": 1.94, "Zn": 1.31, "O": -1.29}}, "edge_states_in_HSE06": {"highest_filled": {"atoms_that_it_is_spread_over": 11, "percent_on": {"In": 3, "Ga": 1, "Zn": 10, "O": 87}}, "lowest_empty": {"atoms_that_it_is_spread_over": 152, "percent_on": {"In": 34, "Ga": 6, "Zn": 8, "O": 52}}}, "warnings_on_these_values": ["permittivities: soft_polar_mode (in 8 of 8 cells)"], "values": {"gap, in eV": {"mean": {"r²SCAN": 1.16, "TASK": 2.07, "HSE06": 2.22, "HISS": 3.12, "DD-PBE0": 3.0, "DD-RSH-CAM": 3.78, "G₀W₀ on r²SCAN": 2.55}, "standard_deviation_over_cells": {"r²SCAN": 0.11, "TASK": 0.13, "HSE06": 0.12, "HISS": 0.13, "DD-PBE0": 0.12, "DD-RSH-CAM": 0.13, "G₀W₀ on r²SCAN": 0.13}}, "valence edge against a reference at the O atoms, in eV": {"mean": {"r²SCAN": -10.24, "TASK": -10.74, "HSE06": -11.04, "HISS": -12.05, "DD-PBE0": -11.52, "DD-RSH-CAM": -12.32}, "standard_deviation_over_cells": {"r²SCAN": 0.09, "TASK": 0.1, "HSE06": 0.1, "HISS": 0.11, "DD-PBE0": 0.1, "DD-RSH-CAM": 0.1}}, "conduction edge against a reference at the O atoms, in eV": {"mean": {"r²SCAN": -9.08, "TASK": -8.67, "HSE06": -8.82, "HISS": -8.93, "DD-PBE0": -8.51, "DD-RSH-CAM": -8.54}, "standard_deviation_over_cells": {"r²SCAN": 0.04, "TASK": 0.05, "HSE06": 0.04, "HISS": 0.04, "DD-PBE0": 0.04, "DD-RSH-CAM": 0.04}}, "electron's effective mass, in m₀": {"mean": {"r²SCAN": 0.213, "TASK": 0.266, "HSE06": 0.238}, "standard_deviation_over_cells": {"r²SCAN": 0.005, "TASK": 0.005, "HSE06": 0.005}}, "optical permittivity ε∞": {"mean": {"r²SCAN": 4.26, "DD-PBE0": 3.85}, "standard_deviation_over_cells": {"r²SCAN": 0.06, "DD-PBE0": 0.06}}, "ions' part of the static permittivity": {"median": {"r²SCAN": 10.1}, "standard_deviation_over_cells": {"r²SCAN": 0.8}}, "density, in g/cm³": {"mean": {"r²SCAN": 6.27}, "standard_deviation_over_cells": {"r²SCAN": 0.08}}, "mean In–O bond, in Å": {"mean": {"r²SCAN": 2.182}, "standard_deviation_over_cells": {"r²SCAN": 0.006}}, "mean Ga–O bond, in Å": {"mean": {"r²SCAN": 1.9}, "standard_deviation_over_cells": {"r²SCAN": 0.02}}, "mean Zn–O bond, in Å": {"mean": {"r²SCAN": 2.007}, "standard_deviation_over_cells": {"r²SCAN": 0.02}}, "mean number of bonds of In": {"mean": {"r²SCAN": 5.52}, "standard_deviation_over_cells": {"r²SCAN": 0.07}}, "mean number of bonds of Ga": {"mean": {"r²SCAN": 4.41}, "standard_deviation_over_cells": {"r²SCAN": 0.2}}, "mean number of bonds of Zn": {"mean": {"r²SCAN": 4.17}, "standard_deviation_over_cells": {"r²SCAN": 0.16}}, "mean number of bonds of O": {"mean": {"r²SCAN": 3.59}, "standard_deviation_over_cells": {"r²SCAN": 0.05}}}, "ageing_in_r²SCAN": {"trials": 3272, "of_which_lowered_the_cell": 17, "lower_forms_taken": 13, "each_cell's_fall_in_energy_eV": [0.13, 0.22, 0.23, 0.55, 0.06, 0.13, 0.0, 0.57], "like_trials_afterwards_at_random_sites": 192, "falls_of_over_0.04_eV_in_those": []}, "note_on_the_runs": "A run of the ageing, or of its test, holds dozens to hundreds of relaxations, of which only the longest gives the steps and atoms below. A figure in a warning there is one run's.", "run_times": ["anneals by molecular dynamics, and relaxations with a learned potential, and not DFT, 7 runs (168 atoms): 155 to 1,189 s each on one shared H100.", "r²SCAN relaxation of the atoms and the volume, in our DFT code, 8 runs (168 atoms): 40 to 55 s each on 16 vCPUs (AMD EPYC).", "r²SCAN relaxations that age the cell, in our DFT code, 15 runs (167 to 169 atoms): 152 to 1,228 s each on one H200.", "r²SCAN relaxation of the atoms and the volume, in our DFT code, 7 runs (168 atoms): 7 to 18 s each on one H200.", "permittivities by perturbation theory, in r²SCAN and then DD-PBE0, in our DFT code, 8 runs (168 atoms): 170 to 186 s each on one H200.", "single points in r²SCAN, TASK, HSE06, HISS, DD-PBE0, DD-RSH-CAM, with the search for lower states, in our DFT code, 8 runs (168 atoms): 185 to 207 s each on one H200.", "G₀W₀ on r²SCAN, in our DFT code, 8 runs (168 atoms): 37 to 48 s each on one H200.", "effective masses by perturbation theory, in r²SCAN, TASK and HSE06, in our DFT code, 8 runs (168 atoms): 23 to 28 s each on one H200.", "r²SCAN relaxations that test the cell's ageing, in our DFT code, 8 runs (167 atoms): 83 to 98 s each on one H200."]}